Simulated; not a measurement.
{"formula": "Na6O(SO4)2", "space_group": "Fm-3m", "property": "large polarons", "method": {"name": "r²SCAN, by Fröhlich's model and Feynman's solution of it, from the band masses, the Born charges and the vibrations at Γ", "program": "dft", "known_error": "In our tests on six simple semiconductors and halides, the electrons' coupling lay within 20% of the value that follows from measurements in five (listed by Devreese, arXiv:cond-mat/0004497) and was half of it in CuCl (whose measured phonon we took from memory), and holes, edges of d or f bands and compounds of Pb, Bi or Po weren't tested."}, "notes": ["Masses are in electron masses, at the polar phonons' energy from each band edge, and α is the Fröhlich coupling. The model leaves out short-range forces, which can trap a carrier whatever its α.", "The remaining notes are on the crystal's structure and ground state.", "The gap in r²SCAN is typically 20 to 30% too narrow, by our tests."], "caution": "Some of these results are doubtful; see the notes after them.", "structure": {"cell": {"a": 9.627}, "sites": [["Na", "24e", 0.2367, 0, 0], ["S", "8c", 0.25, 0.25, 0.25], ["O", "4a", 0, 0, 0], ["O", "32f", 0.3389, 0.3389, 0.3389]], "relaxed_in": "r²SCAN", "starting_structure": "a calculated one from the Materials Project"}, "values": {"electron_frohlich_coupling": 2.91, "electron_polaron_binding_meV": 157, "electron_polaron_mass_m_e": 0.92, "hole_frohlich_coupling": 33.2, "hole_polaron_binding_meV": null, "hole_polaron_mass_m_e": null, "mean_longitudinal_polar_phonon_meV": 52}, "ground_state": {"method": "r²SCAN", "program": "dft", "energy_above_hull_meV_per_atom": 0, "magnetic_order": "none"}, "notes_on_the_results": {"notes": ["ε∞ is 2.24 and ε₀ is 4.91, and 1/ε∞ − 1/ε₀, as a mean over directions, is 0.243. The longitudinal polar modes that screen most lie between 33 and 148 meV. One mean stands for them only roughly.", "Electrons, at Γ: the conductivity mass is 0.50, and α uses ⟨√m⟩² = 0.50. Summed over the polar modes, α is 2.91, and with a mean phonon of 52 meV the length √(ħ/2mω) is 12.1 Å. The polaron is bound by 157 meV, and its mass is 0.92.", "Holes, at X: the conductivity mass is 80, and α uses ⟨√m⟩² = 66, over 2 bands. Summed over the polar modes, α is 33.20, and with a mean phonon of 52 meV the length √(ħ/2mω) is 1.1 Å. The polaron is bound by 6230 meV, and its mass is 3500000. With the band's anisotropy, the coupling is taken to add to the polaron's mass as α = 38.70 would in a round band. The bands' mixing, which is left out, would make the polaron heavier. By direction and band, the masses run from about 13 to 200 or more, so one mass stands for them only roughly. The polaron's binding and mass count as no value, since so strongly coupled a carrier may well trap itself and hop, which a large polaron's model doesn't describe."]}, "run_times": {"this_property": ["r²SCAN DFPT Γ-point phonons, permittivity and Born charges with their ground state (17 atoms, 4×4×4 k-mesh, further k-points of its own for the field's response): 23 s on 16 vCPUs (AMD EPYC).", "r²SCAN single point with band energies, 2 runs (17 atoms, 4×4×4 k-mesh): 13 s (bands at 49 k-points) and 16 s (bands at 56 k-points) on 4 vCPUs (AMD EPYC).", "Together these used 8.1 vCPU-minutes."]}}